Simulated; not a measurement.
{"formula": "MgHgSe2", "space_group": "P-4m2", "property": "point defect", "of": {"defect": "Cr on Mg's site"}, "method": {"name": "HSE06 supercell at one k-point, with the atoms held where r²SCAN+rVV10 left them after a search in PBEsol, and corrected for its size", "program": "VASP 6.6.1, with our DFT code for the band gap and the permittivities, and pydefect 0.10.1 for the correction", "known_error": "Twelve levels of V to Ni in five semiconductors, none an oxide or halide, lay 0.2 eV too near the valence band on average and up to 0.75."}, "notes": ["Charges from +4 to −2 were calculated, in a supercell of 48 atoms whose images lie 11.3 Å apart. There, at one mean-value k-point, away from Γ, VASP relaxed 41 defect structures with PBEsol, and then, with r²SCAN+rVV10, the best at each charge that the defect held. A relaxation stops, often at its first step in the second functional, once it is predicted to gain under 4 meV more in the first or 8 meV in the second, and that gain is counted. One that runs out of steps may have up to 50 meV left. The size correction (after Kumagai and Oba) uses a static permittivity of 10.6 to 14.7 by axis.", "Only the nearest neighbours are listed, so longer bonds may be left out.", "The remaining notes are on the crystal's structure and ground state.", "Without spin–orbit coupling, a narrow gap in r²SCAN+rVV10 of a compound of Sb, Te, Hg or Tl can be too wide as well as too narrow."], "caution": "Some of these results are doubtful; see the notes after them.", "values": {"host_band_gap_eV": 1.51, "stable_charges": [1, 0], "transition_levels": [{"charges": "+1/0", "above_valence_band_eV": 0.56, "below_conduction_band_eV": 0.95}]}, "structure": {"cell": {"a": 4.298, "c": 5.941}, "sites": [["Mg", "1a", 0, 0, 0], ["Hg", "1c", 0.5, 0.5, 0.5], ["Se", "2g", 0, 0.5, 0.2355]], "relaxed_in": "r²SCAN+rVV10", "starting_structure": "a guess, made by putting other elements into a structure that a learned potential had relaxed, and scaling its cell"}, "ground_state": {"method": "r²SCAN+rVV10", "program": "our DFT code", "energy_above_hull_meV_per_atom": 37, "magnetic_order": "none"}, "notes_on_the_results": {"notes": ["VASP then ran HSE06 on seven of the defect's structures and on the perfect cell, with the atoms held. Those are the states that were stable in r²SCAN or might become so, with any other spin that lay lowest in PBEsol but that neither of the two could hold, and the hybrid hasn't tested any other charge. The valence-band top is the perfect cell's highest level, moved by r²SCAN's step from its k-point to the true top, and the gap of 1.5 eV is HSE06's by our DFT code. These values leave out spin–orbit coupling, which narrows the ground state's gap by 0.10 eV.", "As the Fermi level rises through the gap, the defect's charge goes from +1 to 0. (+1/0) lies 0.56 eV above the valence-band top and 0.95 eV below the conduction-band bottom. No negative state was found to be stable in the gap.", "Counting from the valence-band top, the study from r²SCAN+rVV10's energies, in the same gap, has (+2/+1) at 0.32 eV; (+1/0) at 0.90 eV.", "At a charge of +1, with three unpaired electrons and 89% of the atoms' spin on one Cr, it has 4 Se at 2.44 Å, where Mg had 4 Se at 2.56 Å. At a charge of 0, with four unpaired electrons and 95% of the atoms' spin on one Cr, it has 4 Se at 2.52 Å, where Mg had 4 Se at 2.56 Å.", "In HSE06 some of the charge is in a band at a charge of +4 and −2, so those are left out.", "At a charge of +2 and 0 at least one starting structure didn't settle, or rearranged the whole cell, and is left out. Where Cr has a partly filled d or f shell, its levels are less sure, since its structures and spins come from semilocal functionals, and a hybrid too can misplace such a shell.", "Another form of this crystal is 2 meV per atom lower, so this one may be unstable to a distortion that this supercell can't hold."]}, "run_times": {"this_property": ["Our DFT code, r²SCAN single point, 2 runs (4 atoms): 6 s (96 k-points) and 11 s (360 k-points) on 4 vCPUs (AMD EPYC).", "Our DFT code, r²SCAN single point with band energies, 2 runs (4 atoms, 96 k-points): 6 s (bands at 3 k-points) and 12 s (bands at 78 k-points) on 4 vCPUs (AMD EPYC).", "Our DFT code, HSE06 single point with band energies (4 atoms, 245 k-points, bands at 3 k-points): 43 s on 16 vCPUs (AMD EPYC).", "Our DFT code, r²SCAN single point with band energies (4 atoms, 245 k-points, bands at 4 k-points): 6 s on 4 vCPUs (AMD EPYC).", "Our DFT code, r²SCAN DFPT Γ-point phonons, permittivity and Born charges with their ground state (4 atoms, 192 k-points, 800-point k-mesh for the density and further k-points of its own for the field's response): 79 s on 4 vCPUs (AMD EPYC).", "Our DFT code, r²SCAN DFPT Γ-point phonons with their ground state (4 atoms, 768 k-points): 23 s on 16 vCPUs (AMD EPYC).", "pydefect, finite-size charge corrections, 46 runs: 1 to 3 s each on 4 vCPUs (AMD EPYC), summing to 1.8 min.", "Its runs, timed or not, include those on the perfect crystal, and the semilocal search for the defect's structures."]}}